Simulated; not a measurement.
{"material": "amorphous SiO₂/largely crystalline HfO₂ with an oxide layer of 50% Mg and 50% Sr, at 10.9×10¹⁴ cations/cm²", "family": "thinner and thicker dipole layers between amorphous silica and largely crystalline hafnia", "design": {"dopant": "Mg", "codopant": "Sr", "share": 50, "cations": 12}, "added_cations_1e14_per_cm2": {"Mg": 5.44, "Sr": 5.44}, "method": "Learned potentials made this structure. NEP89 quenched the two films, and PET-MAD relaxed them, and then, with every mass set to 25 u, melted the middle of the stack at 5000 K, held it at 3200 K for 4.5 ps, cooled it to 1400 K in 9 ps and then to 100 K, and relaxed it. r²SCAN at 500 eV (PAW, Γ point, dipole correction) then relaxed it for up to 12 steps, towards 0.12 eV/Å. Atoms tagged 0 stayed where the potentials put them, and those tagged 2 moved as one body. The undoped stacks' and crystalline oxides' values were calculated beforehand in the DFT code, with the same PAW files. A threshold shift is the vacuum step of a blank, which is the same stack with a layer of HfO₂, less this stack's. The blank's layer has as many cations as this one. What HSE06 adds to the blank is taken from a blank with eight. No cell was tested for whether bonds still join the silica to the hafnia.", "check_against_measurements": "At this dose the method failed its check. With La, Al and Y, mean shifts from the blank were 0.37 V off, where predicting no shift gives 0.29, though the three came out in the measured order. From the stack with no layer, which wasn't the check's zero, they were 0.20 V off. The measured values were interpolated or scaled from other doses, and the other elements and quantities are unchecked at this one. Measured with Mg alone, in other stacks: −0.2 V (Ritzenthaler et al., ICICDT 2015) and −0.5 V (Sato et al., VLSI Symposium 2008), both at unknown doses. Measured with Sr alone, in other stacks: the most negative of five caps of unknown dose (Kirsch et al., Applied Physics Letters, 2008), whose shifts were 0.25 to 0.6 V in size (Sivasubramani et al., VLSI Symposium 2007).", "limits": "There is no silicon channel, gate metal or fixed charge, and the layer was put at the interface by hand. The potentials have no explicit long-range electrostatics. PET-MAD's energies favour large dipoles more than r²SCAN's do, so it probably exaggerates differences between layers. The slab's free faces can set its gap. The melt's height is fixed by an assumed volume for each oxide, which the added thickness mostly repeats.", "note": "This is one small glass. Its step scatters from glass to glass by 0.6 to 1.2 V, depending on the layer, so only the mean of many is a prediction. A state's shares are as the DFT code divides it among the atoms, and another division would give other shares.", "zero_of_the_shifts": "The blank only adds HfO₂ to HfO₂, which should shift nothing, yet its vacuum step lies 0.41 ± 0.05 V from that of the stack with no layer, for an unknown cause. So the zero of these shifts is unsure by about that much, and those from the blank were mostly more negative than the measured ones.", "threshold_shift_of_all_cells_V": {"mean": -1.234, "standard_error": 0.091, "cells": 128, "mean_from_the_stack_with_no_layer": -0.824}, "r2SCAN": {"vacuum_step_hafnia_less_silica_eV": -0.642, "slab_gap_eV": 4.046, "highest_filled_state_shares": {"O": 0.95, "Si": 0.03, "Hf": 0.0, "Mg": 0.01, "Sr": 0.01}, "lowest_empty_state_shares": {"O": 0.62, "Si": 0.16, "Hf": 0.15, "Mg": 0.01, "Sr": 0.06}, "threshold_shift_V": -1.162, "largest_force_left_eV_per_angstrom": 0.082, "dopants": {"Mg": {"effective_coordination_number": 4.58, "oxygen_bond_angstrom": 2.035, "share_of_its_oxygens_on_Si": 0.52, "share_of_its_oxygens_on_Hf": 0.6}, "Sr": {"effective_coordination_number": 5.61, "oxygen_bond_angstrom": 2.538, "share_of_its_oxygens_on_Si": 0.57, "share_of_its_oxygens_on_Hf": 0.54}}, "Si_O_Si_bridges": 38, "oxygens_on_one_Si": 20, "O_O_bonds": 0}, "structure_from_the_learned_potentials": {"cell_angstrom": [10.5, 10.5, 30.0], "elements": "O O Si O O O O Si O O O Si O O O Si O Si Si O O O O O O O Si O Si Si O O O Si O O Si O Si O Si O O O O Si O O Si O Si O O O O Si O O Si O O Si Si O O Si Si O Si Si O O O O Hf O O O O O O O O O Hf Hf O Hf Hf O O Hf O Hf O O O Hf O Hf Hf O O O O O O Hf Hf O O O Hf Hf O O Hf O Hf O O Hf O O O Hf O O O O Hf Hf O Hf O O O Hf O O O O Hf Hf O O Mg Sr O O Sr O Sr Mg O O Mg O Mg Mg O O Mg Sr O Sr Sr O", "tags": "100010011000011001001011001001101010111110011001111100111000010011110011221211122212221211122112112121212221221112121211222212211112221121112121111111111111111111111111", "positions_angstrom": [[6.249, 8.774, 10.1], [10.329, 9.98, 5.654], [3.38, 1.358, 6.357], [6.757, 5.049, 8.551], [0.914, 9.23, 9.968], [6.169, 8.656, 5.854], [4.841, 9.188, 8.036], [9.234, 8.254, 15.743], [6.308, 9.776, 20.97], [3.032, 5.545, 5.429], [8.821, 7.913, 5.73], [7.364, 7.682, 6.397], [7.902, 3.769, 6.582], [8.395, 7.284, 10.446], [1.797, 2.538, 9.654], [0.332, 0.782, 6.472], [10.494, 8.426, 7.762], [3.493, 2.366, 9.376], [10.331, 9.633, 8.851], [9.469, 2.91, 8.578], [10.164, 3.133, 11.166], [4.723, 3.605, 9.178], [4.799, 6.624, 9.306], [4.069, 1.495, 10.562], [10.488, 4.592, 6.874], [1.016, 7.548, 5.463], [0.284, 3.235, 9.675], [3.54, 8.05, 6.091], [9.413, 3.357, 7.017], [4.053, 8.26, 15.635], [5.305, 2.799, 12.774], [0.295, 0.471, 8.076], [1.792, 9.863, 12.274], [10.304, 8.426, 6.132], [8.736, 6.707, 15.56], [1.853, 0.997, 6.036], [2.048, 8.787, 11.074], [3.062, 8.199, 14.401], [6.23, 4.058, 12.383], [6.57, 4.985, 16.612], [2.748, 3.352, 15.71], [9.912, 2.078, 6.15], [6.963, 6.157, 6.093], [5.695, 5.058, 11.161], [0.738, 4.766, 9.327], [3.625, 4.202, 6.195], [1.872, 6.428, 7.594], [0.084, 8.8, 15.016], [7.752, 8.364, 9.488], [3.609, 8.839, 10.342], [5.438, 5.062, 9.543], [7.978, 9.245, 15.334], [3.558, 1.579, 7.964], [3.666, 2.724, 5.505], [3.913, 4.485, 15.812], [4.802, 8.292, 9.388], [9.587, 3.539, 13.711], [4.324, 0.111, 5.89], [2.386, 6.914, 6.11], [5.187, 4.408, 6.562], [7.48, 7.823, 7.996], [8.71, 7.104, 12.075], [4.714, 9.126, 6.435], [2.556, 3.998, 7.418], [2.151, 7.38, 11.817], [9.182, 3.956, 12.215], [10.431, 3.077, 15.042], [1.417, 3.851, 14.959], [6.7, 4.818, 6.939], [1.29, 4.928, 7.83], [6.366, 4.806, 13.797], [8.77, 9.681, 9.414], [6.419, 5.717, 24.507], [1.168, 8.471, 22.746], [4.098, 0.937, 16.78], [1.16, 5.744, 22.555], [10.231, 6.99, 20.201], [2.951, 9.713, 20.799], [7.842, 7.499, 19.76], [4.672, 8.473, 22.735], [4.671, 0.498, 22.55], [6.419, 0.467, 24.502], [9.259, 5.544, 12.103], [2.916, 5.719, 24.501], [9.921, 9.591, 23.044], [8.167, 1.754, 24.139], [9.849, 10.068, 20.878], [8.167, 7.003, 24.137], [1.279, 0.417, 20.454], [4.731, 9.715, 18.842], [2.496, 2.591, 17.121], [4.668, 1.756, 24.133], [4.667, 3.222, 22.744], [4.704, 0.623, 20.393], [4.304, 4.548, 18.653], [9.918, 8.156, 24.571], [4.452, 1.806, 18.56], [7.955, 0.743, 20.448], [6.416, 8.159, 24.558], [2.733, 3.068, 19.145], [4.668, 7.008, 24.128], [5.983, 1.592, 15.853], [6.416, 2.908, 24.568], [2.948, 1.744, 20.665], [1.164, 3.219, 22.744], [9.916, 5.714, 24.507], [8.174, 8.468, 22.746], [9.477, 8.643, 19.285], [9.914, 4.338, 23.037], [9.915, 2.906, 24.564], [5.335, 6.925, 18.846], [9.991, 4.502, 20.948], [4.589, 5.733, 20.302], [2.915, 4.339, 23.037], [0.951, 1.832, 19.102], [2.922, 8.158, 24.558], [2.989, 8.718, 18.753], [9.922, 0.466, 24.516], [8.36, 5.706, 20.367], [2.815, 6.966, 19.923], [2.916, 2.908, 24.564], [2.921, 9.591, 23.033], [8.174, 0.492, 22.559], [4.67, 5.743, 22.551], [6.436, 4.898, 20.746], [1.167, 1.755, 24.136], [2.923, 0.467, 24.5], [7.739, 0.822, 13.303], [5.313, 10.093, 13.118], [6.266, 1.837, 20.509], [4.89, 5.856, 17.084], [6.418, 4.34, 23.038], [8.165, 3.215, 22.744], [1.165, 7.005, 24.135], [8.711, 2.113, 19.342], [5.291, 7.161, 15.394], [8.166, 5.742, 22.555], [1.21, 5.706, 20.42], [1.256, 4.491, 18.861], [2.65, 10.189, 17.267], [1.164, 0.496, 22.555], [1.031, 9.37, 19.084], [6.425, 9.591, 23.033], [6.574, 0.02, 14.616], [4.824, 9.698, 15.849], [3.455, 7.583, 17.035], [5.455, 3.307, 14.852], [0.383, 0.282, 16.946], [7.949, 9.954, 18.918], [3.555, 2.091, 15.016], [4.744, 7.702, 12.586], [9.686, 3.528, 16.408], [9.916, 10.457, 13.214], [7.015, 6.461, 14.617], [9.605, 8.446, 17.33], [2.966, 4.488, 20.892], [6.373, 8.669, 19.284], [8.605, 4.84, 18.631], [8.59, 5.138, 16.723], [1.254, 8.048, 13.517], [9.878, 8.082, 12.54], [7.666, 3.458, 11.815], [10.051, 3.389, 18.802], [6.406, 0.959, 11.337], [7.3, 7.287, 12.854], [3.342, 1.094, 12.803], [6.658, 3.158, 18.503], [0.24, 1.507, 14.921]]}, "structure_after_r2SCAN": {"cell_angstrom": [10.5, 10.5, 30.0], "elements": "O O Si O O O O Si O O O Si O O O Si O Si Si O O O O O O O Si O Si Si O O O Si O O Si O Si O Si O O O O Si O O Si O Si O O O O Si O O Si O O Si Si O O Si Si O Si Si O O O O Hf O O O O O O O O O Hf Hf O Hf Hf O O Hf O Hf O O O Hf O Hf Hf O O O O O O Hf Hf O O O Hf Hf O O Hf O Hf O O Hf O O O Hf O O O O Hf Hf O Hf O O O Hf O O O O Hf Hf O O Mg Sr O O Sr O Sr Mg O O Mg O Mg Mg O O Mg Sr O Sr Sr O", "tags": "100010011000011001001011001001101010111110011001111100111000010011110011221211122212221211122112112121212221221112121211222212211112221121112121111111111111111111111111", "positions_angstrom": [[6.273, 8.735, 10.095], [10.329, 9.98, 5.654], [3.38, 1.358, 6.357], [6.757, 5.049, 8.551], [0.924, 9.232, 9.958], [6.169, 8.656, 5.854], [4.841, 9.188, 8.036], [9.376, 8.135, 15.631], [6.481, 9.635, 20.826], [3.032, 5.545, 5.429], [8.821, 7.913, 5.73], [7.364, 7.682, 6.397], [7.902, 3.769, 6.582], [8.452, 7.233, 10.389], [1.828, 2.53, 9.643], [0.332, 0.782, 6.472], [10.494, 8.426, 7.762], [3.514, 2.352, 9.378], [10.331, 9.633, 8.851], [9.469, 2.91, 8.578], [10.209, 3.043, 11.141], [4.723, 3.605, 9.178], [4.802, 6.615, 9.301], [4.113, 1.445, 10.518], [10.488, 4.592, 6.874], [1.016, 7.548, 5.463], [0.311, 3.21, 9.657], [3.54, 8.05, 6.091], [9.413, 3.357, 7.017], [4.181, 8.133, 15.534], [5.373, 2.714, 12.667], [0.295, 0.471, 8.076], [1.843, 9.758, 12.259], [10.304, 8.426, 6.132], [8.893, 6.59, 15.413], [1.853, 0.997, 6.036], [2.071, 8.719, 11.03], [3.178, 8.058, 14.309], [6.289, 3.983, 12.306], [6.73, 4.898, 16.476], [2.87, 3.244, 15.594], [9.912, 2.078, 6.15], [6.963, 6.157, 6.093], [5.727, 5.034, 11.14], [0.744, 4.749, 9.325], [3.625, 4.202, 6.195], [1.872, 6.428, 7.594], [0.226, 8.703, 14.929], [7.776, 8.336, 9.488], [3.629, 8.832, 10.318], [5.438, 5.052, 9.533], [8.134, 9.144, 15.216], [3.558, 1.579, 7.964], [3.666, 2.724, 5.505], [4.028, 4.383, 15.693], [4.821, 8.282, 9.38], [9.638, 3.461, 13.67], [4.324, 0.111, 5.89], [2.386, 6.914, 6.11], [5.187, 4.408, 6.562], [7.48, 7.823, 7.996], [8.788, 7.017, 12.012], [4.714, 9.126, 6.435], [2.556, 3.998, 7.418], [2.186, 7.284, 11.708], [9.227, 3.875, 12.174], [10.549, 2.967, 14.947], [1.534, 3.74, 14.841], [6.7, 4.818, 6.939], [1.29, 4.928, 7.83], [6.453, 4.703, 13.724], [8.772, 9.673, 9.416], [6.597, 5.576, 24.367], [1.347, 8.33, 22.607], [4.228, 0.822, 16.665], [1.339, 5.602, 22.416], [10.402, 6.835, 20.04], [3.125, 9.571, 20.658], [8.009, 7.373, 19.677], [4.851, 8.332, 22.595], [4.85, 0.356, 22.41], [6.597, 0.326, 24.363], [9.324, 5.456, 12.027], [3.095, 5.577, 24.361], [10.1, 9.45, 22.904], [8.345, 1.612, 24.0], [10.018, 9.931, 20.744], [8.346, 6.861, 23.997], [1.452, 0.282, 20.324], [4.893, 9.574, 18.705], [2.636, 2.477, 17.001], [4.847, 1.614, 23.994], [4.846, 3.08, 22.605], [4.881, 0.485, 20.259], [4.474, 4.408, 18.516], [10.097, 8.014, 24.432], [4.604, 1.677, 18.435], [8.134, 0.601, 20.307], [6.595, 8.017, 24.419], [2.898, 2.935, 19.033], [4.847, 6.866, 23.989], [6.107, 1.469, 15.745], [6.595, 2.767, 24.428], [3.122, 1.598, 20.543], [1.343, 3.077, 22.604], [10.094, 5.572, 24.367], [8.353, 8.326, 22.607], [9.642, 8.497, 19.168], [10.092, 4.196, 22.897], [10.094, 2.765, 24.425], [5.522, 6.776, 18.715], [10.17, 4.354, 20.807], [4.767, 5.586, 20.162], [3.093, 4.198, 22.897], [1.119, 1.707, 18.99], [3.1, 8.016, 24.418], [3.144, 8.592, 18.64], [10.1, 0.324, 24.376], [8.532, 5.567, 20.238], [2.995, 6.822, 19.784], [3.094, 2.766, 24.424], [3.1, 9.449, 22.893], [8.352, 0.351, 22.419], [4.848, 5.601, 22.412], [6.609, 4.752, 20.614], [1.345, 1.613, 23.996], [3.101, 0.325, 24.361], [7.822, 0.74, 13.208], [5.419, 9.983, 13.025], [6.446, 1.691, 20.354], [5.04, 5.729, 16.966], [6.597, 4.198, 22.899], [8.343, 3.073, 22.604], [1.344, 6.863, 23.996], [8.892, 1.957, 19.185], [5.417, 7.047, 15.269], [8.344, 5.601, 22.415], [1.388, 5.571, 20.281], [1.432, 4.37, 18.721], [2.791, 10.066, 17.143], [1.342, 0.354, 22.415], [1.188, 9.236, 18.959], [6.603, 9.449, 22.894], [6.692, -0.108, 14.517], [4.953, 9.569, 15.736], [3.602, 7.449, 16.93], [5.558, 3.176, 14.738], [0.505, 0.162, 16.846], [8.123, 9.818, 18.776], [3.68, 1.988, 14.896], [4.833, 7.57, 12.515], [9.839, 3.401, 16.331], [9.996, 10.34, 13.147], [7.136, 6.334, 14.544], [9.741, 8.284, 17.218], [3.139, 4.34, 20.751], [6.548, 8.531, 19.14], [8.745, 4.699, 18.506], [8.753, 5.034, 16.608], [1.355, 7.928, 13.451], [9.962, 7.982, 12.47], [7.72, 3.396, 11.725], [10.219, 3.268, 18.675], [6.466, 0.886, 11.265], [7.383, 7.191, 12.791], [3.419, 0.959, 12.735], [6.838, 3.005, 18.347], [0.358, 1.401, 14.804]]}, "run_times": ["melt and quench of 2 cells with the learned potential PET-MAD, 64 runs (168 atoms): 3,238 to 5,884 s each on 4 vCPUs (AMD EPYC, Intel Xeon).", "r²SCAN relaxation, 128 runs (168 atoms): 125 to 979 s each on 16 vCPUs (AMD EPYC, Intel Xeon).", "HSE06 single point, 4 runs (168 atoms): 448 to 914 s each on 16 vCPUs (AMD EPYC, Intel Xeon)."]}